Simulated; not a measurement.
{"formula": "Mg3Ni7B2", "space_group": "R-3m", "property": "relaxed structure and formation energy", "method": {"name": "r²SCAN", "program": "dft", "known_error": "On alloys and other crystals with few anions or none in our tests, it missed measured formation enthalpies by 0.05 eV per atom and volumes by 1.5% on average. Its competing phases and elements may have used any of our builds. Put on one zero, their energies agreed within 0.13 meV per atom in nine of ten, but about one magnetic run in fifty ended in another state."}, "notes": ["A learned potential took the relaxation's first steps, and DFT finished it. No distortion of lower symmetry was looked for, except any that an order of spins or orbitals brings, so the crystal may be unstable against one.", "The hull is built from a list of measured and predicted phases of these elements, in the same method. Most of those were relaxed by a learned potential and then loosely by DFT, which in a few left the potential's cell as it was.", "In our tests the cohesive energies of 22 transition metals missed by 0.4 eV per atom on average, and a compound carries its elements' errors in proportion.", "The states at the Fermi level are averaged over about 0.1 eV.", "A label such as Mg1 counts that element's sites, in the structure's order.", "The formation energy is relative to hcp Mg, ferromagnetic fcc Ni and α-rhombohedral B.", "Our list of phases has no other structure of this formula, so none was compared."], "structure": {"cell": {"a": 4.881, "c": 20.262}, "sites": [["Mg", "3a", 0, 0, 0], ["Mg", "6c", 0, 0, 0.1438], ["Ni", "3b", 0, 0, 0.5], ["Ni", "18h", 0.1659, 0.8341, 0.4017], ["B", "6c", 0, 0, 0.3332]], "relaxed_in": "r²SCAN", "before_relaxation": {"source": "a calculated one, made by putting other elements into a structure from the Materials Project or the Crystallography Open Database and relaxing it with the learned potential PET-OMat", "space_group": "R-3m", "cell": {"a": 4.92, "c": 20.378}, "sites": [["Mg", "3a", 0, 0, 0], ["Mg", "6c", 0, 0, 0.144], ["Ni", "3b", 0, 0, 0.5], ["Ni", "18h", 0.1662, 0.8338, 0.4019], ["B", "6c", 0, 0, 0.3332]]}}, "values": {"formation_energy_eV_per_atom": -0.296, "energy_above_hull_meV_per_atom": 0, "cohesive_energy_eV_per_atom": 4.47, "band_gap_eV": 0.0, "states_at_fermi_level_per_eV_per_atom": 0.44, "unenhanced_sommerfeld_coefficient_mJ_per_K2_per_mol_of_atoms": 1.04, "density_g_per_cm3": 6.02, "volume_Å3_per_atom": 11.61, "magnetic_order": "none", "dimensions_of_bonding": 3, "is_polar": false, "nearest_neighbours_Å": {"Ni–B": 1.97, "Ni–Ni": 2.43, "Mg–Ni": 2.81}, "neighbours": {"Mg1": "12 Ni at 2.81 Å, 6 B at 2.82 Å and 2 Mg at 2.91 Å", "Mg2": "12 Ni (3 at 2.83, 3 at 2.86 and 6 at 2.88 Å) and 4 Mg (1 at 2.91 and 3 at 2.97 Å)", "Ni1": "6 Ni at 2.44 Å and 6 Mg at 2.86 Å [icosahedron]", "Ni2": "2 B at 1.97 and 1.98 Å (91° apart), 6 Ni (5 at 2.43 to 2.45 and 1 at 2.77 Å) and 5 Mg (2 at 2.81, 1 at 2.83 and 2 at 2.88 Å)", "B": "6 Ni (3 at 1.97 and 3 at 1.98 Å) and 3 Mg at 2.82 Å"}, "lowest_mixture_of_other_formulas": [{"formula": "MgNi2", "space_group": "P6_3/mmc", "share_of_atoms": 0.5, "formation_energy_eV_per_atom": -0.167, "structure_is_from": "the Materials Project"}, {"formula": "MgNi3B2", "space_group": "P6_422", "share_of_atoms": 0.5, "formation_energy_eV_per_atom": -0.393, "structure_is_from": "the Materials Project"}], "energy_above_that_mixture_meV_per_atom": -15}, "notes_on_the_results": {"notes": ["The relaxed crystal is itself among the listed phases, one built by analogy with a form of Ca₃Ni₇B₂.", "No lower state came from starting with parallel or opposed spins."]}, "run_times": {"relaxation_and_ground_state": ["The learned potential PET-OMat, first guess at the structure, which DFT may not use (12 atoms): 9 s on 4 vCPUs (AMD EPYC).", "r²SCAN single point, 7 runs (12 atoms): from 9 s (245 k-points, light settings) to 19 s (700 k-points) on 4 vCPUs (AMD EPYC), summing to 1.7 min.", "r²SCAN single point, 3 runs (24 atoms, 128 k-points, spin-polarised, light settings): 14 to 25 s each on 16 vCPUs (AMD EPYC), summing to 60 s.", "r²SCAN relaxation, 2 runs (12 atoms): 9 s (320 k-points, 6 steps) and 13 s (700 k-points, 4 steps) on 16 vCPUs (AMD EPYC).", "r²SCAN single point with band energies (12 atoms, 320 k-points, bands at 168 k-points): 11 s on 16 vCPUs (AMD EPYC).", "Together these used 32 vCPU-minutes."]}}